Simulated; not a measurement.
{"formula": "YScCmSbO7", "space_group": "Imma", "property": "band gap", "method": {"name": "HSE06, without phonons or spin–orbit coupling, but for the values that name the coupling", "program": "dft", "known_error": "We have no test on such magnets, and in our tests on four magnetic dioxides of actinides HSE06 missed the measured gap by 0.3 eV on average."}, "notes": ["That is with the moments along c, and is only an estimate, since a magnet's band edges may be other states in the two methods.", "Coordinates of k are in the reciprocal axes of the conventional cell.", "The remaining notes are on the crystal's structure and ground state.", "Nearly all the compounds of Cm from which the hull is built are copies of like elements' compounds, so a missing competing phase is likelier than usual.", "r²SCAN can choose the wrong magnetic order, or give one to a crystal that really has none."], "values": {"band_gap_eV": 4.22, "gap_type": "indirect", "valence_top_at": "zone-boundary point k = (0.5, 0.5, 0)", "conduction_bottom_at": "Γ", "least_direct_gap_eV": 4.52, "least_direct_gap_at": "Γ", "band_gap_with_spin_orbit_eV": 3.91}, "structure": {"cell": {"a": 7.355, "b": 7.441, "c": 10.399}, "sites": [["Y", "4c", 0.25, 0.25, 0.25], ["Sc", "4d", 0.25, 0.25, 0.75], ["Cm", "4a", 0, 0, 0], ["Sb", "4b", 0, 0, 0.5], ["O", "4e", 0, 0.25, 0.1359], ["O", "4e", 0, 0.25, 0.4305], ["O", "4e", 0, 0.25, 0.8453], ["O", "16j", 0.1974, 0.0293, 0.6263]], "relaxed_in": "r²SCAN", "starting_structure": "a guess, made by putting other elements into another crystal's structure, with its cell estimated from like compounds, by learned potentials and a fit to DFT's volumes"}, "ground_state": {"method": "r²SCAN", "program": "dft", "energy_above_hull_meV_per_atom": 0, "band_gap_eV": 2.9, "band_gap_with_spin_orbit_eV": 2.58, "magnetic_order": "antiferromagnetic"}, "notes_on_the_results": {"notes": ["The gap with spin–orbit coupling is HSE06's, less the 0.31 eV that the coupling takes from the gap in r²SCAN on this structure."]}, "run_times": {"this_property": ["HSE06 single point with band energies (22 atoms, 3×3×3 k-mesh, bands at 4 k-points, spin-polarised): 4.1 min on 16 vCPUs (AMD EPYC)."]}}